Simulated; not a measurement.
{"formula": "Sc5PtCu2", "space_group": "I4/mcm", "property": "relaxed structure and formation energy", "method": {"name": "r²SCAN", "program": "dft", "known_error": "On alloys and other crystals with few anions or none in our tests, it missed measured formation enthalpies by 0.05 eV per atom and volumes by 1.5% on average. Its competing phases and elements may have used any of our builds. Put on one zero, their energies agreed within 0.13 meV per atom in nine of ten, but about one magnetic run in fifty ended in another state."}, "notes": ["A learned potential took the relaxation's first steps, and DFT finished it. No distortion of lower symmetry was looked for, except any that an order of spins or orbitals brings, so the crystal may be unstable against one.", "The values with spin–orbit coupling rest on a further run, with no atom moved. All the others leave it out.", "The hull is built from a list of measured and predicted phases of these elements, in the same method. Most of those were relaxed by a learned potential and then loosely by DFT, which in a few left the potential's cell as it was.", "In our tests the cohesive energies of 22 transition metals missed by 0.4 eV per atom on average, and a compound carries its elements' errors in proportion.", "The states at the Fermi level are averaged over about 0.1 eV.", "A label such as Sc1 counts that element's sites, in the structure's order.", "The formation energy is relative to hcp Sc (ferromagnetic in r²SCAN, unlike the real metal; the moments lower that metal by about 40 meV per Sc atom), fcc Pt and fcc Cu.", "Our list of phases has no other structure of this formula, so none was compared."], "structure": {"cell": {"a": 6.618, "c": 14.178}, "sites": [["Sc", "4c", 0, 0, 0], ["Sc", "16l", 0.1727, 0.6727, 0.1507], ["Pt", "4a", 0, 0, 0.25], ["Cu", "8h", 0.375, 0.875, 0]], "relaxed_in": "r²SCAN", "before_relaxation": {"source": "a calculated one from the Alexandria database", "space_group": "I4/mcm", "cell": {"a": 6.655, "c": 14.223}, "sites": [["Sc", "4c", 0, 0, 0], ["Sc", "16l", 0.1724, 0.6724, 0.1508], ["Pt", "4a", 0, 0, 0.25], ["Cu", "8h", 0.3736, 0.8736, 0]]}}, "values": {"formation_energy_eV_per_atom": -0.495, "energy_above_hull_meV_per_atom": 42, "cohesive_energy_eV_per_atom": 4.7, "band_gap_eV": 0.0, "states_at_fermi_level_per_eV_per_atom": 1.05, "unenhanced_sommerfeld_coefficient_mJ_per_K2_per_mol_of_atoms": 2.48, "density_g_per_cm3": 5.85, "volume_Å3_per_atom": 19.41, "magnetic_order": "none", "formation_energy_with_spin_orbit_eV_per_atom": -0.497, "band_gap_with_spin_orbit_eV": 0.0, "states_at_fermi_level_with_spin_orbit_per_eV_per_atom": 1.01, "dimensions_of_bonding": 3, "is_polar": false, "nearest_neighbours_Å": {"Cu–Cu": 2.34, "Sc–Cu": 2.62, "Sc–Pt": 2.82}, "neighbours": {"Sc1": "4 Cu at 2.62 Å and 8 Sc at 3.25 Å", "Sc2": "2 Pt at 2.82 Å, 3 Cu (1 at 2.86 and 2 at 2.92 Å) and 10 Sc at 3.16 to 3.63 Å", "Pt": "8 Sc at 2.82 Å [square antiprism]", "Cu": "1 Cu at 2.34 Å and 8 Sc (2 at 2.62, 2 at 2.86 and 4 at 2.92 Å)"}, "lowest_mixture_of_other_formulas": [{"formula": "Sc2Cu", "space_group": "Pnma", "share_of_atoms": 0.375, "formation_energy_eV_per_atom": -0.205, "structure_is_by_analogy": true}, {"formula": "Sc2Pt", "space_group": "Pnma", "share_of_atoms": 0.375, "formation_energy_eV_per_atom": -1.047, "structure_is_from": "the Materials Project"}, {"formula": "ScCu", "space_group": "Pm-3m", "share_of_atoms": 0.25, "formation_energy_eV_per_atom": -0.27, "structure_is_from": "the Materials Project"}], "energy_above_that_mixture_meV_per_atom": 42}, "notes_on_the_results": {"notes": ["No lower state came from starting with parallel or opposed spins."]}, "run_times": {"relaxation_and_ground_state": ["The learned potential PET-MAD, first guess at the structure, which DFT may not use (16 atoms): 8 s on 4 vCPUs (AMD EPYC).", "r²SCAN single point, 11 runs (16 atoms): from 30 s (147 k-points, light settings) to 1.7 min (147 k-points, spin-polarised, light settings) on 4 vCPUs (Intel Xeon), summing to 14 min.", "r²SCAN single point, 6 runs (16 atoms, 147 k-points, spin-polarised, light settings): 14 to 89 s each on 16 vCPUs, summing to 5.0 min.", "r²SCAN relaxation (16 atoms, 147 k-points, 5 steps): 16 s on 16 vCPUs (Intel Xeon).", "r²SCAN single point with band energies (16 atoms, 147 k-points, bands at 90 k-points): 28 s on 16 vCPUs (Intel Xeon).", "r²SCAN single point with density of states (16 atoms, 75 k-points, 600-point k-mesh for the density of states): 8 s on 16 vCPUs (AMD EPYC).", "r²SCAN+SOC single point with density of states (16 atoms, 75 k-points, 600-point k-mesh for the density of states): 54 s on 16 vCPUs (Intel Xeon).", "Together these used 2.8 vCPU-hours."]}}